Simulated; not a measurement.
{"formula": "Hf2ZrN", "space_group": "Cmmm", "property": "surface energy and work function", "of": {"face": "(1 1 0)", "terminations": ["Hf, with N at 0.69 Å beneath it as cut", "Zr, with Hf at 1.45 Å beneath it as cut"]}, "method": {"name": "r²SCAN on a slab", "program": "dft", "known_error": "In our r²SCAN tests, work functions were 0.2 eV too low on average and up to 0.7 (37 faces of 16 crystals), and five elements' mean surface energies within 21% of measurement; compounds' are untested."}, "notes": ["The surface stress is rough: in our test on one face of a metal, it went from 0.8 to 1.9 N/m with the mesh and the thickness.", "The cut breaks 36.4 Hf–Zr (3.26 to 3.46 Å), 6.1 Hf–Hf (2.91 Å) and 6.1 Zr–N (2.43 Å) bonds per nm², for the two new faces together.", "The slab's two sides differ, so its energy and stress are their means, and any pair of numbers is in the order of the terminations.", "The slab is bare and stoichiometric. A learned potential (PET-OMat) chose its cut and starting positions, from which r²SCAN relaxed it, with its middle held. A reconstruction may have been missed, and no other thickness was tried.", "The values leave out spin–orbit coupling."], "structure": {"cell": {"a": 4.859, "b": 9.08, "c": 3.2}, "sites": [["Hf", "4i", 0, 0.1615, 0], ["Zr", "2c", 0.5, 0, 0.5], ["N", "2d", 0, 0, 0.5]], "relaxed_in": "r²SCAN", "starting_structure": "a calculated one, made by putting other elements into a structure from the Materials Project or the Crystallography Open Database and relaxing it with the learned potential PET-OMat", "slab": {"atoms": 16, "thickness_A": 17.1, "surface_cell": {"a": 3.2, "b": 5.15, "gamma": 90.0}}}, "values": {"mean_surface_energy_J_per_m2": 2.3, "work_function_eV": [3.49, 3.12], "mean_tensile_surface_stress_averaged_over_directions_N_per_m": 1.4, "outer_atoms_move_out_from_slab_middle_A": [{"Hf": -0.06}, {"Zr": -0.24}]}, "ground_state": {"method": "r²SCAN", "program": "dft", "energy_above_hull_meV_per_atom": 6, "magnetic_order": "none"}, "notes_on_the_results": {"notes": ["Another cut of this face gives 2.18 J/m²."]}, "run_times": {"this_property": ["The learned potential PET-OMat, first guess at the structure, which DFT may not use (4 atoms): 11 s on 4 vCPUs (Intel Xeon).", "The learned potential PET-OMat, screening and relaxations of candidate slabs, 3 runs (at most 112 atoms): from 18 s (1 face) to 90 s (13 faces) on 16 vCPUs, summing to 2.2 min.", "r²SCAN relaxation in a fixed cell, 4 runs (cell with vacuum): from 15 s (12 atoms, 96 k-points, 5 steps) to 81 s (32 atoms, 48 k-points, 5 steps) on 16 vCPUs (AMD EPYC), summing to 3.0 min.", "r²SCAN single point, 4 runs (cell with vacuum): from 19 s (12 atoms, 204 k-points) to 1.7 min (32 atoms, 102 k-points) on 16 vCPUs (AMD EPYC), summing to 3.5 min.", "r²SCAN single point, 2 runs (4 atoms): 38 s (3,060 k-points) and 38 s (2,992 k-points) on 4 vCPUs (AMD EPYC).", "r²SCAN single point, 2 runs: 33 s (8 atoms, 1,632 k-points) and 53 s (4 atoms, 2,754 k-points) on 4 vCPUs.", "Together these used 2.5 vCPU-hours.", "These runs were for 4 cuts of its faces together."]}}